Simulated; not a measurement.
{"step": "cyclo[C(CC)CHCHC(CO)CHCH]* → cyclo[C(CC)CHCHCCHCH]* + CO*", "face": "Ru(10-11)", "about": "Part of a network of reactions for the thermal atomic layer deposition of Ru on itself. The slab was cut from the crystal at rev-vdW-DF2's lattice (a = 2.711, c = 4.276 Å), and is 6.5 Å thick, with its lowest 50% of atoms held. In rev-vdW-DF2 its surface energy is 10% above that of the lowest face that was tried, (0001). In rev-vdW-DF2's tests of this slab with Cl, CO and an adatom, a finer k-mesh than the energies' moved an energy of adsorption by up to 0.02 eV (1.0%), a wider cell (where the site was the same) by 0.008 eV (0.4%), and more held layers by 0.09 eV (4.8%), where the percentages are of those energies' mean size.", "method": "Plane-wave PAW DFT in our DFT code. rev-vdW-DF2 made the structures and vibrations, from starts that learned potentials proposed, and r²SCAN+rVV10, optB88-vdW and RPBE are single points on those structures. optB88-vdW is close kin to rev-vdW-DF2, so their agreement shows little, and RPBE has no dispersion, so it binds large fragments too weakly. A star marks what is adsorbed. Each fragment is alone in its cell on a clean face, where a film that grows is crowded and rough. Energies are electronic, with no zero-point energy unless they say so. The slab is Ru96, with its lowest 48 atoms held, in a cell of 1.59 nm² by 22.5 Å, with a dipole correction. Its k-mesh is 2×2 shifted for structures and 2×2 shifted for energies, which are extrapolated from a Gaussian smearing of 0.2 eV. Each energy had a search for lower electronic states. rev-vdW-DF2's also tested for a magnet, and the other methods have spin only where it found one. Wavenumbers are with the slab held still, so by the reduced mass the stretch of a bond to one of its atoms is too low, by up to about half where that atom is much the lighter. Reactants and products are each at their lowest found, and apart, from runs that aren't among those timed here. Atoms count as bonded within 1.22 times the sum of their covalent radii plus 0.1 Å, and hollows of different stacking aren't told apart.", "search": "The learned potential PET-MAD began 18 scans and 40 guesses with the bonds half made, and refined the lowest, which it also tried at 24 other places. Another learned potential climbed from 32 copies of the lowest tops. DFT tried 4 of the lowest paths, and a lower one may exist. Moves between sites and conformers are taken to be faster than the step. One calculator jumped between all these structures, which is the likely cause of any warning on its trajectory's energy.", "known_errors": ["Against 15 barriers of small molecules on Ru, Rh, Ir and NiAl, derived from measurements (three are those of functionals that match molecular beams, one of them RPBE), the mean absolute error was 0.41 eV (46% of the mean size) in rev-vdW-DF2, 0.50 (55%) in r²SCAN+rVV10, 0.35 (39%) in optB88-vdW and 0.16 (18%) in RPBE. On average rev-vdW-DF2 put the 7 from the gas 0.56 eV (77%) too low, the 5 splittings on the surface 0.29 eV (31%) too low and the 3 recombinations 0.28 eV (22%) too high. In rev-vdW-DF2, 29 differences between them of over 0.2 eV (0.87 on average) were 58% off, and 86% had the right sign. So rev-vdW-DF2 missed our pass mark (0.2 eV and 25%, with differences under 50% off and 85% right in sign). RPBE met it. Trends between faces are barely tested. No measured case had a halogen, a precursor or a large ligand, or was on Mo or a silicide.", "A random 162 steps were searched again on PET-MAD alone, about three times as hard and from another seed. In rev-vdW-DF2 its top was over 0.1 eV lower (about 14% of a typical barrier) in 24, and that much higher in 11. Only 10 of the lower ones were converged saddles that lead to the products, and those were at most 0.5 eV lower.", "As a test of the program alone, VASP made r²SCAN+rVV10 single points on the same structures for 1099 steps of smaller fragments without spin. Its barriers differed from our DFT code's by a mean 0.004 eV (0.6% of their mean size), and by at most 0.03."], "outcome": "The top is a saddle that was converged on DFT's forces, with a negative curvature along its mode. DFT relaxations from its two sides gave the structures before and after it. Those could stop at 0.05 eV/Å, so either may be a shelf and no true minimum.", "top_above_the_reactants_eV": {"rev-vdW-DF2": 0.93, "r²SCAN+rVV10": 1.02, "optB88-vdW": 0.88, "RPBE": 0.58, "range": "0.44 eV, 52% of their mean size (0.14 eV without RPBE)"}, "reaction_energy_eV": {"rev-vdW-DF2": 0.05, "r²SCAN+rVV10": 0.09, "optB88-vdW": 0.07, "RPBE": -0.16, "range": "0.25 eV, of values near zero (0.04 eV without RPBE)", "signs": "differ, but only by RPBE's"}, "rates": {"about": "By transition-state theory, at kT/h over the highest in free energy of the top and the two sides, with no tunnelling, diffusion or count of equivalent paths. Where two fragments meet, a constant is per site, and is to be multiplied by both coverages. The adsorbate's atoms vibrate harmonically on a rigid slab, with imaginary modes and those under 50 cm⁻¹ raised to that, which understates the entropy of what is loosely bound.", "°C": [200, 300, 400], "forward": {"rev-vdW-DF2_zero_point_change_to_the_top_eV": -0.1, "rev-vdW-DF2_prefactor_over_the_top_at_300_°C_per_s": "2.0e+14", "log10_rate_constant_per_s": {"rev-vdW-DF2": [5.3, 7.0, 8.2], "r²SCAN+rVV10": [4.3, 6.2, 7.5], "optB88-vdW": [5.8, 7.4, 8.5], "RPBE": [9.0, 10.1, 10.8], "range": [4.7, 3.9, 3.3], "range_without_RPBE": [1.5, 1.2, 1.0]}}, "backward": {"rev-vdW-DF2_zero_point_change_to_the_top_eV": 0.03, "rev-vdW-DF2_prefactor_over_the_top_at_300_°C_per_s": "7.8e+12", "log10_rate_constant_per_s": {"rev-vdW-DF2": [3.2, 4.9, 6.1], "r²SCAN+rVV10": [2.6, 4.4, 5.7], "optB88-vdW": [3.9, 5.5, 6.6], "RPBE": [4.7, 6.1, 7.1], "range": [2.1, 1.7, 1.4], "range_without_RPBE": [1.3, 1.1, 0.9]}}}, "in_rev-vdW-DF2": {"apart": {"cyclo[C(CC)CHCHC(CO)CHCH]*": "C to 4 Ru; C to 2 Ru (×2); C to 1 Ru (×6); O to 2 Ru", "cyclo[C(CC)CHCHCCHCH]*": "C to 4 Ru; C to 2 Ru (×2); C to 1 Ru (×5)", "CO*": "C to 4 Ru"}, "along_the_path": {"before": {"eV_against_the_top_on_the_structures_mesh": -0.24, "parting_C8–C9_Å": 1.51, "bonded": "C to 4 Ru; C to 2 Ru; C to 1 Ru (×7)"}, "top": {"eV_against_the_top_on_the_structures_mesh": 0.0, "parting_C8–C9_Å": 1.83, "bonded": "C to 4 Ru; C to 2 Ru (×2); C to 1 Ru (×6)"}, "after": {"eV_against_the_top_on_the_structures_mesh": -0.82, "parting_C8–C9_Å": 3.27, "bonded": "C to 4 Ru (×2); C to 2 Ru; C to 1 Ru (×5); C to 3 Ru"}}, "at_the_top": {"bonds_to_the_slab_Å": {"C1–Ru(s)": [2.06, 2.09, 2.31, 2.33], "C2–Ru(s)": [2.06, 2.16], "C3–Ru(s)": [2.24], "C4–Ru(s)": [2.44], "C6–Ru(s)": [2.16], "C8–Ru(s)": [2.16, 2.54], "C9–Ru(s)": [1.89], "C11–Ru(s)": [2.19], "C13–Ru(s)": [2.28]}, "own_bonds_Å": {"C1–C2": 1.39, "C2–C3": 1.44, "C3–C4": 1.47, "C4–C6": 1.43, "C6–C8": 1.45, "C8–C9": 1.83, "C9–O10": 1.18, "C8–C11": 1.44, "C3–C13": 1.47, "C11–C13": 1.43}, "bader_charge_e": -1.33, "bader_charges_e": {"C1": -0.46, "C2": -0.3, "C3": -0.04, "C4": -0.09, "C6": -0.1, "C8": -0.17, "C9": 0.87, "O10": -1.09, "C11": -0.09, "C13": -0.13}, "work_function_eV": {"clean": 5.2, "with_it": 4.94}, "d_band_centre_of_the_bonded_atoms_when_clean_eV": -1.37, "largest_move_of_a_slab_atom_Å": 0.26, "wavenumbers_cm-1": "374i 50 109 128 224 232 280 305 344 378 393 431 452 487 496 524 538 547 597 611 709 723 789 813 834 913 944 1003 1067 1085 1185 1232 1309 1323 1343 1380 1409 1832 2891 3045 3049 3073", "structure_Å": "C1 0.00 0.00 0.97; C2 0.80 1.00 1.50; C3 2.19 1.18 1.82; C4 3.15 0.11 2.12; H5 2.76 -0.83 2.51; C6 4.55 0.39 2.20; H7 5.24 -0.31 2.69; C8 4.99 1.72 1.83; C9 6.78 2.04 2.05; O10 7.26 2.05 3.13; C11 4.08 2.83 1.94; H12 4.45 3.82 2.23; C13 2.68 2.57 1.84; H14 1.95 3.35 2.15; Ru(s) 1.89 0.44 -0.28; Ru(s) 0.17 -1.68 -0.22; Ru(s) -1.88 -0.03 0.07; Ru(s) -0.17 2.16 0.10; Ru(s) 4.50 -0.08 0.09; Ru(s) 3.70 2.53 -0.20; Ru(s) 6.36 2.10 0.21"}}, "notes": ["Whatever has over nine atoms other than H is in a wider cell than the rest. Each energy is taken against its own cell's clean slab."], "run_times": ["a search for a fragment's poses with the learned potential PET-MAD (110 atoms): 679 s on 16 vCPUs (Intel Xeon).", "a search for a step's saddles with the learned potential PET-MAD (110 atoms): 1,579 s on 16 vCPUs (AMD EPYC).", "rev-vdW-DF2 search for a saddle and its ends in our DFT code, with the learned potential PET-MAD choosing the steps, 2 runs (110 atoms): 842 to 1,483 s each on 16 vCPUs (AMD EPYC, Intel Xeon).", "rev-vdW-DF2 relaxation of a slab in our DFT code (96 atoms): 107 s on 16 vCPUs (Intel Xeon).", "rev-vdW-DF2 single point on a slab in our DFT code, with a search for lower electronic states, 3 runs (96 to 110 atoms): 80 to 923 s each on 16 vCPUs (Intel Xeon).", "r²SCAN+rVV10 single point on a slab in our DFT code, with a search for lower electronic states, 2 runs (96 to 110 atoms): 323 to 357 s each on 16 vCPUs (Intel Xeon).", "optB88-vdW single point on a slab in our DFT code, with a search for lower electronic states, 2 runs (96 to 110 atoms): 49 to 124 s each on 16 vCPUs (AMD EPYC, Intel Xeon).", "RPBE single point on a slab in our DFT code, with a search for lower electronic states, 2 runs (96 to 110 atoms): 49 to 63 s each on 16 vCPUs (AMD EPYC).", "searches for saddles and their ends with a learned potential, and not DFT (110 atoms): 23 s on one shared H100.", "rev-vdW-DF2 force constants of an adsorbate by finite differences in our DFT code, 3 runs (110 atoms): 807 to 1,067 s each on 16 vCPUs (AMD EPYC)."]}